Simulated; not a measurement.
{"formula": "Be2B", "space_group": "Fm-3m", "property": "relaxed structure and ground state", "method": {"name": "r²SCAN+D3", "program": "dft", "in_general": "The crystal is relaxed with density functional theory in a plane-wave PAW code, using r²SCAN+D3, with spin. That is r²SCAN, a meta-GGA functional, with the D3(BJ) correction for dispersion forces. DFT starts from a learned potential's guess (PET-MAD or PET-OMat) where that lies near the starting structure, and from the starting structure too where the guess goes far. A few collinear magnetic orders are tried wherever a moment survives, and the relaxation keeps the starting symmetry unless such an order lowers it. All this is at 0 K, for perfectly ordered crystals, without zero-point energy, spin–orbit coupling or a Hubbard U. D3 adds an attraction between pairs of atoms, whose strength goes by their elements and their numbers of neighbours. It is used with Becke–Johnson damping and without its three-body term. D4 has one, but its pair terms differ too, since they depend on charges and have other fitted numbers. In the binding between layers, chains or molecules, that difference outweighed the triples in about half of 38 crystals that we compared. For some elements the pairs' strength can change abruptly with the number of neighbours, which put steps of up to 75 meV per atom in the energies of their measured crystals as we scaled the cells. Such steps turned up with Cr, Mn, Fe, Co, Ni, Ge, Mo, Tc, Ru, Pd, In, Sn, W, Re, Tl and Pb, though seldom with some of them."}, "structure": {"cell": {"a": 4.542}, "sites": [["Be", "8c", 0.25, 0.25, 0.25], ["B", "4a", 0, 0, 0]], "relaxed_in": "r²SCAN+D3", "starting_structure": "a measured one from the Crystallography Open Database", "before_relaxation": {"space_group": "Fm-3m", "cell": {"a": 4.67}, "sites": [["Be", "8c", 0.25, 0.25, 0.25], ["B", "4a", 0, 0, 0]]}}, "values": {"volume_Å3_per_atom": 7.81, "density_g_per_cm3": 2.04, "formation_energy_eV_per_atom": 0.061, "band_gap_eV": 0.0, "magnetic_order": "none"}, "measured": ["Measured at an unlisted temperature: a = 4.670 Å (Wyckoff, Crystal Structures, volume 1, 1963; COD 9009052). The relaxed volume is 8.0% smaller."], "notes_on_the_results": {"notes": ["Relaxed Be₂B: space group Fm-3m, 3 atoms in the primitive cell, 7.81 Å³ per atom, 2.04 g/cm³", "Neighbours: Be has 4 B at 1.97 Å and 6 Be at 2.27 Å [BeB₄ tetrahedron]. B has 8 Be at 1.97 Å [BBe₈ cube].", "Formation energy: 0.061 eV per atom, from hcp Be (space group P6_3/mmc) and α-rhombohedral B (space group R-3m).", "Magnetism: no moments survive from a start with parallel spins.", "Band gap (r²SCAN+D3): none, so it is a metal. The density of states at the Fermi level, averaged over about 0.1 eV, is 0.24 per eV per atom."]}, "run_times": {"this_calculation": ["r²SCAN+D3 single point, 3 runs (3 atoms): from 1 s (11×11×11 k-mesh, spin-polarised, light settings) to 2 s (7×7×7 k-mesh, spin-polarised) on 4 vCPUs, summing to 4 s.", "r²SCAN+D3 relaxation, 2 runs (3 atoms): 4 s (21×21×21 k-mesh, 4 steps) and 5 s (12×12×12 k-mesh, 5 steps) on 4 vCPUs.", "r²SCAN+D3 single point with band energies (3 atoms, 12×12×12 k-mesh, bands at 256 k-points): 2 s on 4 vCPUs (Intel Xeon).", "s-dftd3, D3 dispersion energies at several volumes (3 atoms): 1 s on 4 vCPUs (AMD EPYC).", "Together these used 64 vCPU-seconds."]}}